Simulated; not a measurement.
{"material": "amorphous Sm₀.₉Ga₀.₁O₁.₅ on GaN", "family": "amorphous insulators on GaN and silicon carbide", "design": {"channel": "GaN", "host": "Sm", "guest": "Ga", "share": 0.1, "nitrogen": 0}, "what": "one cell of amorphous Sm₀.₉Ga₀.₁O₁.₅", "formula": "Ga4Sm36O60", "method": "Quenched from the melt with the learned potential PET-MAD, which also gave the vibrations, and relaxed with its cell in r²SCAN (our DFT code). The gap with vibrations is from one snapshot, so its difference from the gap at rest is noisy. A gap is at Γ. It passes over one filled level for every 20 anions, and up to as many empty ones that are spread over fewer than ten atoms. The optical permittivity is from r²SCAN in VASP.", "check_against_measurements": {"summary": "Barriers for holes were compared with 18 photoemission values from three groups, mostly of simple oxides on GaN. A change of insulator within one group's values was 0.63 eV off, against 1.03 eV for predicting no change, but among the metal oxides alone it was hardly better than predicting no change. Barriers for electrons failed the same check (1.6 eV off, no better than no change), and oxynitrides, the interface's own dipole and the other properties are unchecked.", "properties": {"barrier for holes": {"bar": "missed, with an error in a change of 0.63 eV, where 0.5 was allowed and predicting no change gives 1.03", "least_change_taken_as_resolved": "0.65 eV"}}, "failed": {"barrier for electrons": "an error in a change of 1.63 eV, against a bar of 0.50 and 1.60 for predicting no change"}}, "known_limit": "Against 12 measured cases on GaN and SiC, ten of this method's conduction edges were within about 0.8 eV, as often high as low. MgO's was about 3 eV too low, and that of an oxide of Al and Ti 1.5 eV too high. So a change in the barrier for electrons between insulators was no better than predicting none. Where our DFT code holds a lanthanide's 4f shell in the core, it uses pslibrary's PAW files with an added f projector. That projector was set by agreement with VASP, so a repeat in VASP isn't wholly independent.", "caveats": ["The learned potential treated Sm as Y. DFT has Sm with its 4f shell in the core, so the edges leave out any 4f levels.", "By our own rule, a cell is partly crystallised if its cations' strongest Bragg peak is over half a perfect crystal's. Glassy ones have 0.15 to 0.4 of it, and some lie between.", "The hybrid's gaps of these glasses can miss those of real films by about 2 eV either way. Silica's is 9.9 eV against a measured 8.9 (Afanas'ev and Stesmans, 2000), and MgO's barriers on GaN are 2.3 eV for holes and 0.1 for electrons, against a measured 1.2 and 2.8 (Supardan and colleagues, 2019)."], "quench_ps": 14.1, "partly_crystallised": false, "density_g_cm3": 6.911, "optical_permittivity_zz": 3.909, "gap_ev": {"r2scan": 3.829, "hse06": 4.801, "dielectric_dependent_pbe0": 5.586, "dielectric_dependent_pbe0_with_vibrations": 5.52}, "cations": {"Ga": {"anions_around": 4.0, "median_bond_angstrom": 1.851}, "Sm": {"anions_around": 6.139, "median_bond_angstrom": 2.344}}, "largest_force_left_ev_angstrom": 0.028, "structure_from_learned_potential": {"lattice_angstrom": [[11.433, 0.0, 0.0], [0.0, 11.433, 0.0], [0.0, 0.0, 11.433]], "sites_fractional": [["O", 0.5142, 0.2848, 0.3603], ["Sm", 0.486, 0.133, 0.2494], ["Sm", 0.2506, 0.7215, 0.9357], ["O", 0.8643, 0.1393, 0.9124], ["Sm", 0.2642, 0.0107, 0.9185], ["O", 0.3763, 0.7414, 0.3152], ["Sm", 0.5837, 0.9816, 0.494], ["Sm", 0.3296, 0.5865, 0.2101], ["O", 0.9215, 0.2086, 0.6857], ["Sm", 0.4701, 0.7491, 0.711], ["Sm", 0.0347, 0.9054, 0.5559], ["O", 0.63, 0.1202, 0.8619], ["O", 0.6636, 0.6415, 0.5782], ["O", 0.3962, 0.6909, 0.0598], ["O", 0.7618, 0.9008, 0.9712], ["Sm", 0.512, 0.6567, 0.4433], ["O", 0.373, 0.3077, 0.6108], ["O", 0.1397, 0.3304, 0.7262], ["Sm", 0.9986, 0.5719, 0.7413], ["O", 0.653, 0.0991, 0.3592], ["O", 0.6347, 0.1236, 0.6124], ["Sm", 0.7906, 0.0829, 0.7368], ["O", 0.177, 0.5715, 0.0621], ["O", 0.3689, 0.1494, 0.8176], ["O", 0.9935, 0.949, 0.0336], ["O", 0.5549, 0.2478, 0.1111], ["O", 0.0875, 0.7234, 0.8299], ["O", 0.4707, 0.8299, 0.5372], ["O", 0.7982, 0.1221, 0.1442], ["Sm", 0.6727, 0.2656, 0.4738], ["Sm", 0.7621, 0.7861, 0.6606], ["Sm", 0.399, 0.2621, 0.9971], ["O", 0.2221, 0.9516, 0.2792], ["O", 0.913, 0.6872, 0.057], ["O", 0.6236, 0.3684, 0.6263], ["O", 0.7196, 0.4191, 0.3593], ["Sm", 0.9363, 0.816, 0.8974], ["O", 0.0378, 0.2195, 0.2446], ["Sm", 0.0634, 0.8832, 0.2008], ["Sm", 0.2325, 0.1726, 0.6645], ["O", 0.2139, 0.4765, 0.3227], ["O", 0.1978, 0.3104, 0.9956], ["O", 0.6967, 0.6961, 0.3318], ["Sm", 0.3465, 0.3547, 0.4141], ["Ga", 0.1707, 0.4598, 0.9394], ["O", 0.1985, 0.0169, 0.5422], ["Sm", 0.799, 0.5539, 0.4639], ["Sm", 0.6952, 0.4992, 0.7345], ["Sm", 0.2861, 0.4709, 0.6754], ["O", 0.9867, 0.4578, 0.147], ["Sm", 0.1605, 0.3452, 0.1852], ["Sm", 0.38, 0.8752, 0.1655], ["O", 0.4592, 0.5112, 0.3361], ["Sm", 0.9977, 0.3365, 0.5573], ["O", 0.3909, 0.0617, 0.059], ["O", 0.5657, 0.6248, 0.8124], ["Sm", 0.8849, 0.3441, 0.27], ["Sm", 0.4966, 0.5469, 0.9666], ["O", 0.4437, 0.983, 0.3539], ["O", 0.1536, 0.7741, 0.5069], ["O", 0.7687, 0.3933, 0.8797], ["O", 0.7622, 0.9109, 0.4898], ["Sm", 0.0198, 0.2433, 0.8489], ["Sm", 0.5695, 0.9488, 0.9196], ["O", 0.7611, 0.3746, 0.1267], ["O", 0.5632, 0.879, 0.1024], ["Ga", 0.8551, 0.0266, 0.0312], ["O", 0.3736, 0.8572, 0.8476], ["Sm", 0.5223, 0.2406, 0.7309], ["Sm", 0.0964, 0.6082, 0.4271], ["Sm", 0.7086, 0.2459, 0.9928], ["Ga", 0.0352, 0.6101, 0.1334], ["Sm", 0.7115, 0.7671, 0.1316], ["Sm", 0.586, 0.4148, 0.2181], ["O", 0.9006, 0.9145, 0.717], ["O", 0.0148, 0.4577, 0.8953], ["O", 0.4063, 0.437, 0.1054], ["O", 0.2916, 0.5342, 0.8572], ["Sm", 0.3042, 0.8737, 0.4426], ["O", 0.3954, 0.6036, 0.5939], ["O", 0.089, 0.7002, 0.2516], ["Sm", 0.8344, 0.0616, 0.3238], ["O", 0.8624, 0.2272, 0.4292], ["O", 0.8672, 0.4785, 0.6298], ["O", 0.5154, 0.3621, 0.8827], ["O", 0.1663, 0.2613, 0.4903], ["Ga", 0.8119, 0.7999, 0.3823], ["O", 0.8475, 0.8709, 0.2421], ["O", 0.0043, 0.9836, 0.3836], ["O", 0.9114, 0.7215, 0.487], ["O", 0.8379, 0.6683, 0.7966], ["Sm", 0.8337, 0.5062, 0.0119], ["O", 0.1307, 0.0918, 0.8138], ["O", 0.2958, 0.2288, 0.2718], ["Sm", 0.1536, 0.1168, 0.3646], ["O", 0.6559, 0.5858, 0.0752], ["O", 0.9611, 0.4677, 0.4022], ["O", 0.1196, 0.5244, 0.5973], ["O", 0.6202, 0.8808, 0.7395], ["O", 0.2145, 0.8653, 0.0521]]}, "structure_after_r2scan": {"lattice_angstrom": [[11.651, -0.018, 0.032], [-0.018, 11.7, -0.053], [0.032, -0.053, 11.724]], "sites_fractional": [["O", 0.5217, 0.2726, 0.3517], ["Sm", 0.5036, 0.107, 0.2476], ["Sm", 0.2468, 0.7159, 0.9287], ["O", 0.8576, 0.1376, 0.9098], ["Sm", 0.2495, 0.0123, 0.9158], ["O", 0.3883, 0.745, 0.3123], ["Sm", 0.586, 0.9771, 0.508], ["Sm", 0.3296, 0.5845, 0.213], ["O", 0.9107, 0.2105, 0.6818], ["Sm", 0.459, 0.7512, 0.7131], ["Sm", 0.0216, 0.8963, 0.551], ["O", 0.6242, 0.1233, 0.8626], ["O", 0.6684, 0.6399, 0.5825], ["O", 0.3993, 0.696, 0.0564], ["O", 0.751, 0.9081, 0.9806], ["Sm", 0.5146, 0.6524, 0.446], ["O", 0.3715, 0.3009, 0.6082], ["O", 0.1301, 0.3272, 0.7141], ["Sm", 0.0045, 0.5705, 0.7427], ["O", 0.6626, 0.0788, 0.3618], ["O", 0.6358, 0.1246, 0.6167], ["Sm", 0.7882, 0.0755, 0.7366], ["O", 0.1897, 0.5605, 0.0581], ["O", 0.363, 0.1497, 0.8177], ["O", 0.9821, 0.9613, 0.0463], ["O", 0.5552, 0.2396, 0.1118], ["O", 0.0906, 0.7302, 0.8177], ["O", 0.4698, 0.8238, 0.5379], ["O", 0.7937, 0.1355, 0.1373], ["Sm", 0.6737, 0.2608, 0.4732], ["Sm", 0.7462, 0.7773, 0.6941], ["Sm", 0.4024, 0.26, 0.9989], ["O", 0.2242, 0.9373, 0.2733], ["O", 0.9515, 0.7002, 0.0666], ["O", 0.6214, 0.3665, 0.6245], ["O", 0.7182, 0.4197, 0.3602], ["Sm", 0.9469, 0.8223, 0.9041], ["O", 0.0297, 0.2104, 0.247], ["Sm", 0.0529, 0.8667, 0.1998], ["Sm", 0.2262, 0.167, 0.6602], ["O", 0.2153, 0.4649, 0.3196], ["O", 0.2033, 0.3088, 0.9939], ["O", 0.6896, 0.7076, 0.3401], ["Sm", 0.3475, 0.3403, 0.4085], ["Ga", 0.1817, 0.4534, 0.9388], ["O", 0.1818, 0.0119, 0.5405], ["Sm", 0.8004, 0.5597, 0.4605], ["Sm", 0.6986, 0.4925, 0.7346], ["Sm", 0.2858, 0.465, 0.6688], ["O", 0.9876, 0.4638, 0.1459], ["Sm", 0.1566, 0.3365, 0.1839], ["Sm", 0.3639, 0.8676, 0.154], ["O", 0.4544, 0.5038, 0.3399], ["Sm", 0.9979, 0.3345, 0.5499], ["O", 0.3884, 0.0556, 0.0455], ["O", 0.5768, 0.6374, 0.8072], ["Sm", 0.8795, 0.3495, 0.2633], ["Sm", 0.5089, 0.5553, 0.9668], ["O", 0.4244, 0.0241, 0.404], ["O", 0.1524, 0.7699, 0.5123], ["O", 0.7924, 0.3983, 0.8772], ["O", 0.7702, 0.8962, 0.5147], ["Sm", 0.0073, 0.2531, 0.8437], ["Sm", 0.5538, 0.9637, 0.9278], ["O", 0.7546, 0.3931, 0.1203], ["O", 0.5538, 0.9154, 0.1334], ["Ga", 0.8456, 0.0338, 0.0292], ["O", 0.3644, 0.8594, 0.8516], ["Sm", 0.5191, 0.2381, 0.7296], ["Sm", 0.0977, 0.605, 0.4232], ["Sm", 0.7084, 0.258, 0.9858], ["Ga", 0.0559, 0.6037, 0.1334], ["Sm", 0.695, 0.7888, 0.1442], ["Sm", 0.5799, 0.4043, 0.2204], ["O", 0.8951, 0.9053, 0.7275], ["O", 0.0304, 0.4617, 0.8954], ["O", 0.4175, 0.4419, 0.1015], ["O", 0.2946, 0.5268, 0.8519], ["Sm", 0.3033, 0.8725, 0.4448], ["O", 0.3959, 0.6027, 0.5972], ["O", 0.127, 0.6885, 0.2442], ["Sm", 0.8494, 0.0715, 0.31], ["O", 0.8613, 0.2308, 0.4256], ["O", 0.8682, 0.4868, 0.6277], ["O", 0.534, 0.3622, 0.8859], ["O", 0.1687, 0.2549, 0.4837], ["Ga", 0.8061, 0.8065, 0.3896], ["O", 0.8398, 0.8727, 0.25], ["O", 0.0064, 0.9755, 0.374], ["O", 0.9234, 0.7194, 0.4535], ["O", 0.8445, 0.663, 0.8227], ["Sm", 0.8404, 0.5276, 0.0088], ["O", 0.1189, 0.0984, 0.8118], ["O", 0.2948, 0.2238, 0.2582], ["Sm", 0.1596, 0.1064, 0.3593], ["O", 0.667, 0.6138, 0.0625], ["O", 0.9608, 0.4646, 0.3985], ["O", 0.1201, 0.5189, 0.5915], ["O", 0.6052, 0.891, 0.7439], ["O", 0.1966, 0.8588, 0.0419]]}, "run_times": ["r²SCAN and HSE06 on the channel's crystal in our DFT code (4 atoms): 11 s on 16 vCPUs (Intel Xeon).", "melt, quench and vibrations of the glass with PET-MAD, 6 runs (100 atoms): 1,388 to 3,920 s each on 4 vCPUs (AMD EPYC).", "r²SCAN relaxation of the glass in our DFT code, 6 runs (100 atoms): 283 to 720 s each on 16 vCPUs (Intel Xeon).", "levels of the glass in our DFT code, once with HSE06 and twice with dielectric-dependent PBE0, 6 runs (100 atoms): 407 to 651 s each on 16 vCPUs (Intel Xeon).", "melt and quench of the insulator on the channel with PET-MAD, 10 runs (277 atoms): 1,050 to 1,613 s each on 16 vCPUs (AMD EPYC).", "r²SCAN relaxation of the stack in our DFT code, 10 runs (367 atoms): 584 to 917 s each on 16 vCPUs (Intel Xeon)."]}